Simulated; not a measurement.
{"formula": "CrNiPt3", "space_group": "Cmcm", "property": "plasma frequency and Fermi velocity", "method": {"name": "r²SCAN", "program": "The DFT code and BoltzTraP2 26.3.1", "known_error": "In our tests on 28 metals, its plasma frequencies missed the measured ones by 13% in the median and were mostly too high, most of all in the magnets Fe and FeSn, at 1.7 and 2.6 times the measured."}, "notes": ["BoltzTraP2 interpolated the bands from 2376 irreducible k-points. The sums over the Fermi surface are at 300 K, without spin–orbit coupling. The plasma frequency is Drude's, unscreened. All electrons are taken to have one mean free path λ, which isn't calculated. Correlations that make electrons heavier are left out.", "These are the figures of the magnetic order that is given, and can change much with that order.", "The remaining notes are on the crystal's structure and ground state.", "r²SCAN puts the magnetic metals Cr, Fe and Co too low in energy beside many of their compounds, so one that has been made can seem unstable, most of all where that element is among its competing phases.", "r²SCAN can give a metal moments that are too large, or that the real one lacks, and can choose the wrong order."], "values": {"plasma_frequency_eV": 3.54, "rms_fermi_velocity_1e5_m_per_s": 2.79, "resistivity_times_mean_free_path_1e-16_ohm_m2": 12.9, "lowest_plasma_frequency_eV": 2.36, "highest_plasma_frequency_eV": 4.04, "resistivity_times_mean_free_path_along_best_axis_1e-16_ohm_m2": 10.2, "resistivity_times_mean_free_path_along_worst_axis_1e-16_ohm_m2": 24.7}, "structure": {"cell": {"a": 3.858, "b": 18.879, "c": 3.844}, "sites": [["Cr", "4c", 0, 0.1521, 0.25], ["Ni", "4c", 0, 0.3486, 0.25], ["Pt", "4c", 0, 0.5553, 0.25], ["Pt", "4c", 0, 0.7501, 0.25], ["Pt", "4c", 0, 0.9429, 0.25]], "relaxed_in": "r²SCAN", "starting_structure": "a calculated one from the Alexandria database"}, "ground_state": {"method": "r²SCAN", "program": "dft", "energy_above_hull_meV_per_atom": 26, "magnetic_order": "antiferromagnetic"}, "notes_on_the_results": {"notes": ["The plasma frequency is 4.04 eV along a, 3.97 along c and 2.36 along b, with a root mean square of 3.54. On their own k-mesh, these sums have 0.86 states per eV and atom at the Fermi level.", "The resistivity times λ is 10.2 × 10⁻¹⁶ Ω m² along a, 10.7 along c and 24.7 along b, with a harmonic mean of 12.9."]}, "run_times": {"this_property": ["r²SCAN single point with band energies, 26 runs (20 atoms, 320 k-points, spin-polarised): from 42 s (bands at 68 k-points) to 1.8 min (bands at 238 k-points) on 16 vCPUs (AMD EPYC), summing to 34 min.", "BoltzTraP2, band interpolation and Boltzmann transport, 5 runs (20 atoms, 42 bands): from 8 s (68 irreducible k-points) to 62 s (2,376 irreducible k-points) on 4 vCPUs (AMD EPYC), summing to 1.8 min.", "Together these used 9.2 vCPU-hours."]}}